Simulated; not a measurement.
{"step": "RuOF4* + AlH2* → RuOF3* + AlH2F*", "face": "Ru(0001)", "about": "Part of a network of reactions for the thermal atomic layer deposition of Ru on itself. The slab was cut from the crystal at rev-vdW-DF2's lattice (a = 2.711, c = 4.276 Å), and is 6.4 Å thick, with its lowest 50% of atoms held. In rev-vdW-DF2's tests of this slab with Cl, CO and an adatom, a finer k-mesh than the energies' moved an energy of adsorption by up to 0.01 eV (0.5%), a wider cell (where the site was the same) by 0.01 eV (0.6%), and more held layers by 0.07 eV (3.3%), where the percentages are of those energies' mean size.", "method": "Plane-wave PAW DFT in our DFT code. rev-vdW-DF2 made the structures and vibrations, from starts that learned potentials proposed, and r²SCAN+rVV10, optB88-vdW and RPBE are single points on those structures. optB88-vdW is close kin to rev-vdW-DF2, so their agreement shows little, and RPBE has no dispersion, so it binds large fragments too weakly. A star marks what is adsorbed. Each fragment is alone in its cell on a clean face, where a film that grows is crowded and rough. Energies are electronic, with no zero-point energy unless they say so. The slab is Ru64, with its lowest 32 atoms held, in a cell of 1.02 nm² by 22.5 Å, with a dipole correction. Its k-mesh is 2×2 shifted for structures and 3×3 shifted for energies, which are extrapolated from a Gaussian smearing of 0.2 eV. Each energy had a search for lower electronic states. rev-vdW-DF2's also tested for a magnet, and the other methods have spin only where it found one. Wavenumbers are with the slab held still, so by the reduced mass the stretch of a bond to one of its atoms is too low, by up to about half where that atom is much the lighter. Reactants and products are each at their lowest found, and apart, from runs that aren't among those timed here. For a metal complex that any cycle doses, a whole silane, H2, O2, O3 and N2O, that is only among the forms in which it lands from the gas. Atoms count as bonded within 1.22 times the sum of their covalent radii plus 0.1 Å, and hollows of different stacking aren't told apart.", "search": "The learned potential PET-MAD began 18 scans and 40 guesses with the bonds half made, and refined the lowest, which it also tried at 24 other places. Another learned potential climbed from 32 copies of the lowest tops. DFT tried 1 of the lowest paths, and a lower one may exist. Moves between sites and conformers are taken to be faster than the step. One calculator jumped between all these structures, which is the likely cause of any warning on its trajectory's energy.", "known_errors": ["Against 15 barriers of small molecules on Ru, Rh, Ir and NiAl, derived from measurements (three are those of functionals that match molecular beams, one of them RPBE), the mean absolute error was 0.41 eV (46% of the mean size) in rev-vdW-DF2, 0.50 (55%) in r²SCAN+rVV10, 0.35 (39%) in optB88-vdW and 0.16 (18%) in RPBE. On average rev-vdW-DF2 put the 7 from the gas 0.56 eV (77%) too low, the 5 splittings on the surface 0.29 eV (31%) too low and the 3 recombinations 0.28 eV (22%) too high. In rev-vdW-DF2, 29 differences between them of over 0.2 eV (0.87 on average) were 58% off, and 86% had the right sign. So rev-vdW-DF2 missed our pass mark (0.2 eV and 25%, with differences under 50% off and 85% right in sign). RPBE met it. Trends between faces are barely tested. No measured case had a halogen, a precursor or a large ligand, or was on Mo or a silicide.", "In all 26 whole reactions that were checked against tabulated enthalpies (of metal halides, carbonyls and RuO₄), all four methods put the way from the gaseous precursor to the film too far uphill, by a mean 1.6 to 1.9 eV a molecule (47% to 57% of the mean size). Their spread doesn't show this error, and how it's shared among the steps is unknown.", "A random 162 steps were searched again on PET-MAD alone, about three times as hard and from another seed. In rev-vdW-DF2 its top was over 0.1 eV lower (about 14% of a typical barrier) in 24, and that much higher in 11. Only 10 of the lower ones were converged saddles that lead to the products, and those were at most 0.5 eV lower.", "As a test of the program alone, VASP made r²SCAN+rVV10 single points on the same structures for 1099 steps of smaller fragments without spin. Its barriers differed from our DFT code's by a mean 0.004 eV (0.6% of their mean size), and by at most 0.03."], "outcome": "The top is a saddle that was converged on DFT's forces, with a negative curvature along its mode. DFT relaxations from its two sides gave the structures before and after it. Those could stop at 0.05 eV/Å, so either may be a shelf and no true minimum.", "top_above_the_reactants_eV": {"rev-vdW-DF2": -0.56, "r²SCAN+rVV10": -0.57, "optB88-vdW": -0.63, "RPBE": -0.51, "range": "0.12 eV, 21% of their mean size (0.07 eV without RPBE)"}, "reaction_energy_eV": {"rev-vdW-DF2": -2.25, "r²SCAN+rVV10": -2.34, "optB88-vdW": -2.23, "RPBE": -2.53, "range": "0.30 eV, 13% of their mean size (0.11 eV without RPBE)", "signs": "agree"}, "rates": {"about": "By transition-state theory, at kT/h over the highest in free energy of the top and the two sides, with no tunnelling, diffusion or count of equivalent paths. Where two fragments meet, a constant is per site, and is to be multiplied by both coverages. The adsorbate's atoms vibrate harmonically on a rigid slab, with imaginary modes and those under 50 cm⁻¹ raised to that, which understates the entropy of what is loosely bound.", "°C": [200, 300, 400], "forward": "In every method its free energy only falls, so it's at the theory's ceiling of kT/h, about 1e13 per s.", "backward": {"rev-vdW-DF2_zero_point_change_to_the_top_eV": 0.01, "rev-vdW-DF2_prefactor_over_the_top_at_300_°C_per_s": "4.3e+11", "log10_rate_constant_per_s": {"rev-vdW-DF2": [-11.4, -7.2, -4.2], "r²SCAN+rVV10": [-12.4, -8.0, -4.9], "optB88-vdW": [-11.3, -7.1, -4.1], "RPBE": [-14.4, -9.7, -6.3], "range": [3.1, 2.6, 2.2], "range_without_RPBE": [1.1, 0.9, 0.8]}}}, "in_rev-vdW-DF2": {"apart": {"RuOF4*": "Ru to 3 Ru; F to 1 Ru (×3); O to 2 Ru", "AlH2*": "Al to 3 Ru; H to 1 Ru", "AlH2F*": "Al to 3 Ru; H to 1 Ru (×2)", "RuOF3*": "Ru to 2 Ru; F to 1 Ru (×2); O to 1 Ru"}, "along_the_path": {"before": {"eV_against_the_top_on_the_structures_mesh": -0.05, "parting_Ru1–F4_Å": 2.0, "forming_F4–Al7_Å": 3.12, "bonded": "Ru to 3 Ru; F to 1 Ru (×3); O to 1 Ru; Al to 3 Ru; H to 1 Ru"}, "top": {"eV_against_the_top_on_the_structures_mesh": 0.0, "parting_Ru1–F4_Å": 2.03, "forming_F4–Al7_Å": 2.52, "bonded": "Ru to 3 Ru; F to 1 Ru (×3); O to 1 Ru; Al to 3 Ru; H to 1 Ru"}, "after": {"eV_against_the_top_on_the_structures_mesh": -1.62, "parting_Ru1–F4_Å": 3.54, "forming_F4–Al7_Å": 1.75, "bonded": "Ru to 3 Ru; F to 2 Ru; F to 1 Ru (×2); O to 1 Ru; Al to 3 Ru; H to 1 Ru"}}, "at_the_top": {"bonds_to_the_slab_Å": {"Ru1–Ru(s)": [2.52, 2.58, 2.8], "F3–Ru(s)": [2.1], "F4–Ru(s)": [2.34], "F5–Ru(s)": [2.09], "O6–Ru(s)": [2.04], "Al7–Ru(s)": [2.63, 2.69, 2.85], "H9–Ru(s)": [1.69]}, "own_bonds_Å": {"Ru1–F2": 1.89, "Ru1–F3": 2.0, "Ru1–F4": 2.03, "Ru1–F5": 2.16, "Ru1–O6": 1.97, "O6–Al7": 1.82, "Al7–H8": 1.58, "Al7–H9": 1.91}, "bader_charge_e": -1.0, "bader_charges_e": {"Ru1": 1.4, "F2": -0.53, "F3": -0.59, "F4": -0.66, "F5": -0.62, "O6": -1.12, "Al7": 2.16, "H8": -0.65, "H9": -0.39}, "work_function_eV": {"clean": 5.3, "with_it": 6.36}, "d_band_centre_of_the_bonded_atoms_when_clean_eV": -1.46, "largest_move_of_a_slab_atom_Å": 0.13, "wavenumbers_cm-1": "119i 74 74 105 135 153 171 174 186 228 249 256 298 328 360 373 400 428 448 476 491 548 600 631 789 1694 1919", "structure_Å": "Ru1 0.00 0.00 2.07; F2 -0.16 0.18 3.95; F3 -1.26 -1.56 2.09; F4 1.30 1.56 2.14; F5 -1.87 1.09 2.06; O6 1.68 -1.02 2.11; Al7 3.23 -0.06 2.23; H8 3.76 0.42 3.63; H9 4.49 -1.39 1.70; Ru(s) -1.15 -1.09 0.04; Ru(s) 1.65 -1.05 0.07; Ru(s) 0.32 1.45 0.03; Ru(s) -2.40 1.34 0.05; Ru(s) 4.37 -1.03 0.06; Ru(s) 3.06 1.42 -0.01"}}, "notes": ["Past the top further bonds part, to give AlH2OF* + RuF2* + F*, so the path doesn't end at the equation's products, and any backward rate follows only from detailed balance.", "In rev-vdW-DF2, r²SCAN+rVV10, optB88-vdW, RPBE the top lies below the reactants or the products, so the barrier is only the rise to the higher of those."], "notes_on_the_results": {"doubts": ["The minimum just before the top, with the reactants side by side, lies 0.66 eV below them apart, so the barrier from there is that much higher."]}, "run_times": ["a search for a fragment's poses with the learned potential PET-MAD (70 atoms): 624 s on 16 vCPUs (AMD EPYC).", "a search for a step's saddles with the learned potential PET-MAD (73 atoms): 1,315 s on 16 vCPUs (AMD EPYC).", "rev-vdW-DF2 search for a saddle and its ends in our DFT code, with the learned potential PET-MAD choosing the steps (73 atoms): 590 s on 16 vCPUs (Intel Xeon).", "rev-vdW-DF2 relaxation of a slab in our DFT code (64 atoms): 29 s on 16 vCPUs (AMD EPYC).", "rev-vdW-DF2 single point on a slab in our DFT code, with a search for lower electronic states, 3 runs (64 to 73 atoms): 16 to 348 s each on 16 vCPUs (AMD EPYC).", "r²SCAN+rVV10 single point on a slab in our DFT code, with a search for lower electronic states, 2 runs (64 to 73 atoms): 130 to 456 s each on 16 vCPUs (AMD EPYC, Intel Xeon).", "optB88-vdW single point on a slab in our DFT code, with a search for lower electronic states, 2 runs (64 to 73 atoms): 32 to 62 s each on 16 vCPUs (AMD EPYC).", "RPBE single point on a slab in our DFT code, with a search for lower electronic states, 2 runs (64 to 73 atoms): 24 to 51 s each on 16 vCPUs (AMD EPYC).", "searches for saddles and their ends with a learned potential, and not DFT (73 atoms): 28 s on one shared H100.", "rev-vdW-DF2 force constants of an adsorbate by finite differences in our DFT code, 2 runs (73 atoms): 473 to 618 s each on 16 vCPUs (AMD EPYC, Intel Xeon)."]}